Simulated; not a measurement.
{"formula": "AsS5F", "space_group": "P1", "property": "electronic permittivity and Born charges", "method": {"name": "HSE06 perturbation theory, with the ions held, on the structure from r²SCAN+rVV10", "program": "dft", "known_error": "In our tests of HSE06 on 19 crystals without moments, the electronic permittivity was typically 2% from the measured one, and at worst 35% too low."}, "notes": ["The indices and the reflectance, at normal incidence, hold well below the gap and above the vibrations, and the polarisability is by Clausius and Mossotti's relation. A single permittivity is a mean over directions, and the single index and the reflectance follow from the mean electronic permittivity. The principal indices are listed lowest first, and the birefringence is their spread.", "Tensors have x along a and y in the plane of a and b, and a Born tensor is that of the atom at its site's listed position, with a row for each direction of the field. An element's sites are numbered in the structure's order.", "The structure's stability wasn't tested in HSE06.", "The remaining notes are on the crystal's structure and ground state.", "The gap in r²SCAN+rVV10 is typically 20 to 30% too narrow, by our tests."], "caution": "Some of these results are doubtful; see the notes after them.", "structure": {"cell": {"a": 4.471, "b": 4.631, "c": 8.088, "alpha": 104.14, "beta": 88.26, "gamma": 100.81}, "sites": [["As", "1a", 0, 0, 0], ["S", "1a", 0.0301, 0.2191, 0.7771], ["S", "1a", 0.0584, 0.71, 0.3356], ["S", "1a", 0.3819, 0.7096, 0.5149], ["S", "1a", 0.6662, 0.4283, 0.3858], ["S", "1a", 0.7462, 0.5144, 0.869], ["F", "1a", 0.375, 0.9183, -0.0148]], "relaxed_in": "r²SCAN+rVV10", "starting_structure": "a calculated one from the Alexandria database"}, "values": {"electronic_permittivity": 4.94, "refractive_index": 2.22, "principal_refractive_indices": [1.95, 2.25, 2.439], "birefringence": 0.489, "reflectance_below_the_gap": 0.144, "electronic_polarisability_Å3_per_formula_unit": 21.6, "electronic_permittivity_tensor": [[5.67, -0.41, 0.08], [-0.41, 5.34, 0.05], [0.08, 0.05, 3.81]], "born_charges_e": [{"site": "As", "mean": 2.31, "tensor": [[2.3, -0.49, 0.11], [-0.01, 3.04, -0.9], [0.29, -0.21, 1.58]]}, {"site": "S1", "mean": -0.69, "tensor": [[-0.31, 0.18, -0.36], [0.15, -1.16, 1.03], [0.13, 0.01, -0.6]]}, {"site": "S2", "mean": -0.16, "tensor": [[-0.08, 0.08, 0], [0.2, -0.14, -0.06], [0.13, -0.07, -0.25]]}, {"site": "S3", "mean": 0.06, "tensor": [[0.16, -0.04, 0.1], [-0.18, -0.05, 0.14], [0.26, 0.05, 0.05]]}, {"site": "S4", "mean": 0.08, "tensor": [[0.02, -0.02, -0.05], [0, 0.08, -0.02], [-0.38, 0.07, 0.14]]}, {"site": "S5", "mean": -0.26, "tensor": [[0.45, -0.08, 0], [-0.55, -0.84, -0.23], [-0.17, 0.06, -0.41]]}, {"site": "F", "mean": -1.33, "tensor": [[-2.56, 0.37, 0.2], [0.39, -0.94, 0.03], [-0.27, 0.09, -0.51]]}]}, "ground_state": {"method": "r²SCAN+rVV10", "program": "dft", "energy_above_hull_meV_per_atom": 101, "magnetic_order": "none"}, "notes_on_the_results": {"notes": ["Where the gap without exact exchange is narrow or closed, as it is here, HSE06's electronic permittivity can be far off."]}, "run_times": {"this_property": ["HSE06 single point (7 atoms, 60 k-points): 22 s on 16 vCPUs (Intel Xeon).", "HSE06 DFPT permittivity and Born charges with their ground state (7 atoms, 60 k-points, further k-points of its own for the field's response): 4.8 min on 16 vCPUs (Intel Xeon).", "Together these used 83 vCPU-minutes."]}}